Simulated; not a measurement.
{"formula": "Sc3Ru4Al", "space_group": "Pmmm", "property": "relaxed structure and formation energy", "method": {"name": "r²SCAN", "program": "dft", "known_error": "On alloys and other crystals with few anions or none in our tests, it missed measured formation enthalpies by 0.05 eV per atom and volumes by 1.5% on average. Its competing phases and elements may have used one too. Put on one zero, their energies agreed within 0.13 meV per atom in nine of ten, but about one magnetic run in fifty ended in another state."}, "notes": ["A learned potential took the relaxation's first steps, and DFT finished it. No distortion of lower symmetry was looked for, except any that an order of spins or orbitals brings, so the crystal may be unstable against one.", "The hull is built from a list of measured and predicted phases of these elements, in the same method. Most of those were relaxed by a learned potential and then loosely by DFT, which in a few left the potential's cell as it was.", "In our tests the cohesive energies of 22 transition metals missed by 0.4 eV per atom on average, and a compound carries its elements' errors in proportion.", "The states at the Fermi level are averaged over about 0.1 eV.", "A label such as Sc1 counts that element's sites, in the structure's order.", "The formation energy is relative to hcp Sc (ferromagnetic in r²SCAN, unlike the real metal; the moments lower that metal by about 40 meV per Sc atom), hcp Ru and fcc Al.", "Our list of phases has no other structure of this formula, so none was compared."], "values": {"formation_energy_eV_per_atom": -0.587, "energy_above_hull_meV_per_atom": 11, "cohesive_energy_eV_per_atom": 5.69, "band_gap_eV": 0.0, "states_at_fermi_level_per_eV_per_atom": 0.79, "unenhanced_sommerfeld_coefficient_mJ_per_K2_per_mol_of_atoms": 1.87, "density_g_per_cm3": 7.57, "volume_Å3_per_atom": 15.52, "magnetic_order": "none", "dimensions_of_bonding": 3, "is_polar": false, "nearest_neighbours_Å": {"Ru–Al": 2.64, "Sc–Ru": 2.67}, "neighbours": {"Sc1": "8 Ru (4 at 2.71 and 4 at 2.83 Å) and 6 Sc at 3.18 Å", "Sc2": "8 Ru (2 at 2.67, 4 at 2.71 and 2 at 2.80 Å), 2 Al at 3.07 Å and 4 Sc at 3.18 Å", "Ru1": "8 Sc (4 at 2.71 and 4 at 2.80 Å) and 6 Ru (2 at 3.18 and 4 at 3.21 Å)", "Ru2": "4 Sc at 2.67 Å, 4 Al at 2.71 Å and 6 Ru (4 at 3.04 and 2 at 3.18 Å)", "Ru3": "2 Al at 2.64 Å, 6 Sc (4 at 2.71 and 2 at 2.83 Å) and 6 Ru (2 at 3.04, 2 at 3.18 and 2 at 3.21 Å)", "Al": "8 Ru (4 at 2.64 and 4 at 2.71 Å) and 4 Sc at 3.07 Å"}, "shortest_distances_of_other_pairs_Å": {"Al–Al": 3.18}, "lowest_mixture_of_other_formulas": [{"formula": "ScRu", "space_group": "Pm-3m", "share_of_atoms": 0.75, "formation_energy_eV_per_atom": -0.559, "structure_is_from": "the Materials Project"}, {"formula": "RuAl", "space_group": "Pm-3m", "share_of_atoms": 0.25, "formation_energy_eV_per_atom": -0.712, "structure_is_from": "the Materials Project"}], "energy_above_that_mixture_meV_per_atom": 11}, "structure": {"cell": {"a": 3.178, "b": 4.399, "c": 8.884}, "sites": [["Sc", "1a", 0, 0, 0], ["Sc", "2r", 0, 0.5, 0.2589], ["Ru", "1f", 0.5, 0.5, 0], ["Ru", "1h", 0.5, 0.5, 0.5], ["Ru", "2s", 0.5, 0, 0.2633], ["Al", "1c", 0, 0, 0.5]], "relaxed_in": "r²SCAN", "before_relaxation": {"source": "a calculated one from the Alexandria database", "space_group": "Pmmm", "cell": {"a": 3.225, "b": 4.413, "c": 8.889}, "sites": [["Sc", "1a", 0, 0, 0], ["Sc", "2r", 0, 0.5, 0.2584], ["Ru", "1f", 0.5, 0.5, 0], ["Ru", "1h", 0.5, 0.5, 0.5], ["Ru", "2s", 0.5, 0, 0.2636], ["Al", "1c", 0, 0, 0.5]]}}, "notes_on_the_results": {"notes": ["The relaxed crystal is itself among the listed phases, one from Alexandria.", "No lower state came from starting with parallel or opposed spins."]}, "run_times": {"relaxation_and_ground_state": ["The learned potential PET-MAD, first guess at the structure, which DFT may not use (8 atoms): 16 s on 4 vCPUs (AMD EPYC).", "r²SCAN single point, 19 runs (8 atoms): from 8 s (270 k-points, light settings) to 26 s (252 k-points, spin-polarised, light settings) on 4 vCPUs (AMD EPYC), summing to 5.3 min.", "r²SCAN single point, 5 runs (16 atoms, spin-polarised, light settings): from 11 s (144 k-points) to 17 s (120 k-points) on 16 vCPUs (AMD EPYC), summing to 68 s.", "r²SCAN relaxation, 2 runs (8 atoms, 5 steps): 9 s (288 k-points) and 14 s (704 k-points) on 16 vCPUs (AMD EPYC).", "r²SCAN single point with band energies (8 atoms, 378 k-points, bands at 318 k-points): 8 s on 16 vCPUs (AMD EPYC).", "Together these used 49 vCPU-minutes."]}}